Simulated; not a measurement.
{"formula": "LuCuIn", "space_group": "P-62m", "property": "relaxed structure and formation energy", "method": {"name": "r²SCAN", "program": "dft", "known_error": "On alloys and other crystals with few anions or none in our tests, it missed measured formation enthalpies by 0.05 eV per atom and volumes by 1.5% on average. Its competing phases and elements may have used one too. Put on one zero, their energies agreed within 0.13 meV per atom in nine of ten, but about one magnetic run in fifty ended in another state."}, "notes": ["A learned potential took the relaxation's first steps, and DFT finished it. No distortion of lower symmetry was looked for, except any that an order of spins or orbitals brings, so the crystal may be unstable against one.", "The hull is built from a list of measured and predicted phases of these elements, in the same method. Most of those were relaxed by a learned potential and then loosely by DFT, which in a few left the potential's cell as it was.", "In our tests the cohesive energies of 22 transition metals missed by 0.4 eV per atom on average, and a compound carries its elements' errors in proportion.", "The states at the Fermi level are averaged over about 0.1 eV.", "A label such as Cu1 counts that element's sites, in the structure's order.", "The formation energy is relative to hcp Lu (ferromagnetic in r²SCAN, unlike the real metal; the moments lower it by about 25 meV per atom), fcc Cu and tetragonal In."], "values": {"formation_energy_eV_per_atom": -0.459, "energy_above_hull_meV_per_atom": 0, "cohesive_energy_eV_per_atom": 4.0, "band_gap_eV": 0.0, "states_at_fermi_level_per_eV_per_atom": 0.32, "unenhanced_sommerfeld_coefficient_mJ_per_K2_per_mol_of_atoms": 0.76, "density_g_per_cm3": 9.87, "volume_Å3_per_atom": 19.81, "magnetic_order": "none", "dimensions_of_bonding": 3, "is_polar": false, "nearest_neighbours_Å": {"Cu–In": 2.69, "Lu–Cu": 2.93}, "neighbours": {"Lu": "5 Cu (4 at 2.93 and 1 at 3.01 Å) and 6 In (2 at 3.10 and 4 at 3.25 Å)", "Cu1": "6 In at 2.69 Å and 3 Lu at 3.01 Å", "Cu2": "3 In at 2.77 Å and 6 Lu at 2.93 Å", "In": "4 Cu (2 at 2.69 and 2 at 2.77 Å), 6 Lu (2 at 3.10 and 4 at 3.25 Å) and 2 In at 3.30 Å"}, "shortest_distances_of_other_pairs_Å": {"Lu–Lu": 3.79, "Cu–Cu": 3.79}, "lowest_mixture_of_other_formulas": [{"formula": "Lu5Cu2In4", "space_group": "Pbam", "share_of_atoms": 0.5, "formation_energy_eV_per_atom": -0.482, "structure_is_by_analogy": true}, {"formula": "LuCu4In", "space_group": "F-43m", "share_of_atoms": 0.364, "formation_energy_eV_per_atom": -0.312, "structure_is_by_analogy": true}, {"formula": "LuIn2", "space_group": "Cmmm", "share_of_atoms": 0.136, "formation_energy_eV_per_atom": -0.473, "structure_is_from": "the Materials Project"}], "energy_above_that_mixture_meV_per_atom": -40}, "structure": {"cell": {"a": 7.372, "c": 3.789}, "sites": [["Lu", "3f", 0.4086, 0, 0], ["Cu", "1a", 0, 0, 0], ["Cu", "2d", "1/3", "2/3", 0.5], ["In", "3g", 0.7415, 0, 0.5]], "relaxed_in": "r²SCAN", "before_relaxation": {"source": "a calculated one from the Open Quantum Materials Database", "space_group": "P-62m", "cell": {"a": 7.414, "c": 3.811}, "sites": [["Lu", "3f", 0.4148, 0, 0], ["Cu", "1a", 0, 0, 0], ["Cu", "2d", "1/3", "2/3", 0.5], ["In", "3g", 0.7441, 0, 0.5]]}}, "notes_on_the_results": {"notes": ["Learned potentials relaxed some other structures of this formula and put them higher, and DFT didn't calculate them. The nearest is in space group Imma, and is estimated to lie about 160 meV per atom higher.", "The relaxed crystal is itself among the listed phases, one built by analogy with a form of ErCuIn.", "No lower state came from starting with parallel or opposed spins."]}, "run_times": {"relaxation_and_ground_state": ["r²SCAN single point, 11 runs: from 13 s (9 atoms, 225 k-points, light settings) to 71 s (18 atoms, 5×5×5 k-mesh, spin-polarised, light settings) on 4 vCPUs (AMD EPYC), summing to 5.4 min.", "r²SCAN single point, 3 runs (18 atoms, spin-polarised, light settings): from 41 s (180 k-points) to 49 s (162 k-points) on 16 vCPUs (AMD EPYC), summing to 2.2 min.", "r²SCAN relaxation (9 atoms, 270 k-points, 5 steps): 30 s on 4 vCPUs (AMD EPYC).", "r²SCAN relaxation (9 atoms, 637 k-points, 10 steps): 31 s on 16 vCPUs (AMD EPYC).", "r²SCAN single point with band energies (9 atoms, 297 k-points, bands at 128 k-points): 16 s on 16 vCPUs (AMD EPYC).", "Together these used 72 vCPU-minutes."]}}